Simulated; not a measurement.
{"material": "amorphous Si₇₉N₁₁C₁₀ at 2.364 g/cm³", "nominal_atomic_percent": {"C": 10.0, "N": 11.0, "Si": 79.0}, "how_its_cells_were_made": "Learned potentials (NEPs) cooled 6 melts of about 100 atoms (starting temperature 3100 to 3500 K) at 6.7 to 120 K/ps, at the stated density. Of several coolings of each, the amorphous one of lowest energy was annealed by the learned potential PET-MAD. The amorphous ones were 1 from NEP89 and 5 from the NEP fitted to PBEsol. VASP, in r²SCAN+rVV10 without spin, then relaxed each glass's atoms at 0 K. Springs hindered gas molecules from forming while it was hot. The density is an input. So fast a quench leaves far more dangling bonds than a real film has, and the composition may really crystallise or unmix.", "cell": "Number 3 of 6. One cell's values scatter about the glass's.", "atoms_in_the_cell": {"C": 10, "N": 10, "Si": 77}, "structure": {"method": "A learned potential's quench, last relaxed in r²SCAN+rVV10 by our DFT code.", "cubic_cell_side_angstrom": 11.939, "positions_angstrom": {"C": [[4.84, 11.36, 4.75], [3.26, 1.75, 8.72], [1.28, 2.54, 3.87], [3.72, 5.63, 7.51], [2.07, 5.69, 4.64], [4.62, 2.6, 3.66], [11.4, 4.93, 5.25], [0.45, 8.22, 4.91], [5.24, 10.39, 2.03], [5.13, 5.73, 4.71]], "N": [[1.57, 4.75, 9.49], [2.96, 1.29, 5.71], [3.3, 8.03, 5.95], [2.98, 0.35, 2.9], [4.69, 3.26, 6.46], [2.16, 10.58, 5.68], [1.8, 3.65, 6.7], [9.06, 1.63, 8.69], [2.89, 9.36, 3.35], [0.85, 6.31, 7.29]], "Si": [[11.05, 0.04, 2.54], [2.86, 8.3, 1.92], [5.46, 5.97, 2.83], [11.04, 9.37, 5.72], [3.53, 11.63, 6.04], [6.42, 3.42, 9.1], [5.27, 4.59, 7.45], [6.91, 0.99, 0.29], [4.44, 9.61, 0.5], [7.63, 1.52, 5.69], [9.49, 9.77, 0.85], [10.07, 4.04, 6.33], [2.57, 4.49, 1.15], [7.75, 3.82, 5.17], [9.34, 10.93, 10.77], [11.12, 1.83, 1.0], [2.74, 10.12, 9.0], [9.92, 1.98, 5.14], [3.02, 4.9, 10.53], [2.22, 9.01, 4.95], [6.78, 6.0, 5.79], [9.11, 3.27, 3.32], [3.14, 2.51, 6.91], [3.58, 6.31, 5.63], [1.31, 9.08, 0.16], [7.67, 6.17, 1.94], [2.64, 10.96, 11.4], [5.82, 0.98, 4.1], [1.94, 5.04, 7.79], [10.38, 5.21, 3.69], [3.87, 10.83, 3.23], [2.03, 6.16, 2.74], [6.29, 11.51, 8.53], [1.16, 2.71, 1.92], [10.11, 4.83, 8.66], [7.65, 8.32, 1.15], [0.04, 1.06, 4.47], [0.63, 11.09, 8.45], [11.0, 5.91, 11.82], [6.08, 8.88, 2.87], [2.96, 1.72, 4.02], [8.54, 6.73, 4.11], [3.91, 8.65, 7.53], [4.74, 2.0, 0.27], [4.04, 0.01, 8.3], [6.32, 8.79, 11.22], [11.78, 7.86, 10.54], [0.57, 11.25, 6.07], [1.18, 4.03, 5.06], [7.5, 1.52, 8.04], [1.8, 0.82, 9.72], [5.28, 3.8, 4.91], [9.29, 9.06, 4.15], [0.57, 6.46, 5.56], [10.77, 9.71, 9.41], [7.04, 11.02, 10.66], [8.85, 2.62, 1.02], [8.79, 4.88, 0.25], [6.2, 9.52, 7.2], [4.24, 6.73, 8.99], [7.63, 7.71, 7.49], [6.64, 11.72, 2.25], [11.69, 6.27, 2.1], [7.97, 5.03, 9.97], [4.64, 3.66, 1.99], [11.47, 6.79, 8.36], [11.91, 4.32, 10.18], [2.69, 0.85, 1.22], [11.93, 2.04, 10.73], [9.98, 1.07, 9.9], [6.62, 7.0, 9.53], [8.86, 10.95, 2.75], [11.38, 8.29, 3.26], [6.15, 10.03, 4.96], [4.26, 2.86, 10.02], [9.98, 8.44, 7.59], [11.68, 9.89, 1.66]]}}, "density": {"method": "It's an input.", "g_per_cm3": 2.36}, "pressure": {"method": "The static pressure at that density, in r²SCAN+rVV10 by our DFT code.", "known_error": "It was within 1.5 GPa of VASP's in 19 films. It depends on the quench, and isn't a prediction of a deposited film's stress.", "gpa": -4.2}, "thermal_conductivity": {"method": "Calculated by the harmonic theory of Allen and Feldman, in r²SCAN+rVV10 without spin, by our plane-wave PAW DFT code. That relaxed the cell's atoms again at its volume, to 0.003 eV/Å, and found its force constants by perturbation theory, at 500 eV and the k-point (¼, ¼, ¼). They were interpolated to 4×4×4 wavevectors. The long-ranged forces of the Born charges are left out in this cell, where the filled and empty levels at that k-point, which may be a defect's, lie within 0.5 eV, and the levels there are smeared by 0.05 eV. A mode's diffusivity sums its couplings to the others by the heat flux, and we gave that sum's delta function a Gaussian's standard deviation of 1.2 meV, which is four spacings of the lower half of the modes. The modes have Bose–Einstein statistics, and the structure is frozen at every temperature. Anharmonicity, the long free paths of sound waves, any electrons' heat and a film's interfaces are left out.", "known_error": "It failed its check, and can read far too low. For 17 films of silicon nitride, silicon and carbon at room temperature, it gave a median 0.7 of the measured value, and 0.4 to 1.0 for eight in ten. It told them apart no better than one constant does. Hydrogenated silicon came out at a third of the measured value, and a bulk diamond-like carbon at under a tenth. Three carbon films read 0.8 to 1.5 at room temperature, and 0.4 to 0.9 at 100 K.", "cautions": ["Some of these results are doubtful; see the notes after them."], "at_300_k_w_per_m_k": 0.748, "along_x_y_and_z_at_300_k_w_per_m_k": [0.708, 0.757, 0.778], "by_temperature_w_per_m_k": {"100 K": 0.409, "150 K": 0.565, "200 K": 0.657, "250 K": 0.713, "300 K": 0.748, "400 K": 0.787, "500 K": 0.807, "600 K": 0.818}, "notes_on_the_results": {"cautions": ["In this cell, halving or doubling the Gaussian changes the value at 100 K by 14%."]}}, "run_times": ["r²SCAN+rVV10 relaxation, perturbation theory and Allen–Feldman sums in our DFT code (97 atoms): 619 s on 16 vCPUs (AMD EPYC)."]}